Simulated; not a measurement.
{"formula": "GdAlO3", "space_group": "Imma", "property": "surface energy and band edges", "of": {"face": "(1 1 0)", "termination": "half a plane of GdO, with O at 0.18 Å beneath it as cut"}, "method": {"name": "r²SCAN on a slab, with HSE06 for the band edges that are marked so", "program": "dft", "known_error": "Magnets with a gap are untested, and on ten faces of other crystals ionisation energies were on average 0.8 eV too low in r²SCAN and 0.4 eV off in HSE06, and up to 1.7 and 1.1 too low."}, "notes": ["The slab was started in the crystal's magnetic order, and no other was tried at the face.", "The band edges are the crystal's own, and leave out the face's states in the gap.", "The moments are sizes, for each element's outermost atoms, however deep those lie. Each is within a sphere whose radius is about 0.4 of its atom's shortest bond, so a change in that bond at the face changes the value by that alone.", "The cut leaves half of one plane on each side, and a face that ends in a whole plane can have very different values.", "The cut breaks 33.3 Gd–O (2.39 to 2.89 Å) and 12.5 Al–O (1.89 to 1.91 Å) bonds per nm², for the two new faces together.", "The slab's atoms weren't shaken in DFT, so any distortion that orders the orbitals at the face may have been missed. In our tests with a U on six faces whose ions have a choice of orbitals, shaking lowered two surface energies, by 12 and 23%.", "The slab is bare and stoichiometric. A learned potential (PET-OMat, with Tb for Gd) chose its cut and starting positions, from which r²SCAN relaxed it, with its middle held. A reconstruction may have been missed.", "The remaining notes are on the crystal's structure and ground state.", "The gap in r²SCAN is typically 20 to 30% too narrow, by our tests.", "r²SCAN can choose the wrong magnetic order, or give one to a crystal that really has none."], "caution": "Some of these results are doubtful; see the notes after them.", "values": {"surface_energy_J_per_m2": 1.92, "ionisation_energy_eV": 6.52, "electron_affinity_eV": 1.98, "ionisation_energy_hse06_eV": 7.25, "electron_affinity_hse06_eV": 1.41, "gap_at_face_eV": 3.98, "filled_surface_states_above_valence_top_eV": 0.55, "tensile_surface_stress_averaged_over_directions_N_per_m": 0.4, "outer_atoms_move_out_from_slab_middle_A": {"O": -0.22, "Gd": 0.01}, "moment_within_spheres_of_topmost_atoms_μB": {"Gd": 6.79}, "their_moment_within_spheres_in_the_crystal_μB": {"Gd": 6.86}}, "structure": {"cell": {"a": 5.238, "b": 7.44, "c": 5.287}, "sites": [["Gd", "4e", 0, 0.25, 0.4908], ["Al", "4a", 0, 0, 0], ["O", "4e", 0, 0.25, 0.9221], ["O", "8g", 0.25, 0.0424, 0.25]], "relaxed_in": "r²SCAN", "starting_structure": "a guess, made by putting other elements into another crystal's structure, and relaxing or resizing it with learned potentials", "slab": {"atoms": 100, "thickness_A": 21.4, "surface_cell": {"a": 5.29, "b": 9.1, "gamma": 90.0}}}, "ground_state": {"method": "r²SCAN", "program": "dft", "energy_above_hull_meV_per_atom": 10, "magnetic_order": "antiferromagnetic"}, "notes_on_the_results": {"notes": ["Relaxing moves O atoms by up to 1.2 Å, so the values are of a face that has rearranged, and may no longer end as it was cut.", "Relaxed in a learned potential, the crystal itself gains a little by distorting, which may have lowered this surface energy by up to 0.17 J/m².", "The remaining notes are on the crystal's structure and ground state.", "The crystal lies 10 meV per atom above another structure of this formula, a measured one (COD 2014561) in space group Pnma."]}, "run_times": {"this_property": ["The learned potential PET-OMat, first guess at the structure, which DFT may not use (10 atoms): 10 s on 4 vCPUs (AMD EPYC).", "The learned potential PET-OMat, screening and relaxations of candidate slabs, 4 runs (at most 96 atoms): from 78 s (1 face) to 5.3 min (12 faces) on 16 vCPUs (AMD EPYC), summing to 10 min.", "r²SCAN relaxation in a fixed cell, 6 runs (spin-polarised, cell with vacuum): from 45 s (40 atoms, 12 k-points, 5 steps) to 4.0 min (100 atoms, 8 k-points, 9 steps) on 16 vCPUs (AMD EPYC), summing to 10 min.", "r²SCAN single point, 12 runs (spin-polarised): from 21 s (40 atoms, 6 k-points, cell with vacuum) to 9.4 min (100 atoms, 64 k-points, cell with vacuum) on 16 vCPUs (AMD EPYC), summing to 20 min.", "r²SCAN single point, 4 runs (spin-polarised): from 20 s (10 atoms, 120 k-points) to 31 s (20 atoms, 72 k-points) on 4 vCPUs (AMD EPYC), summing to 1.8 min.", "r²SCAN single point with band energies, 3 runs (12 k-points, spin-polarised, cell with vacuum): from 84 s (60 atoms, bands at 29 k-points) to 3.4 min (100 atoms, bands at 18 k-points) on 16 vCPUs (AMD EPYC), summing to 6.8 min.", "r²SCAN single point with band energies, 2 runs (10 atoms, bands at 1 k-point, spin-polarised): 9 s (4×4×4 k-mesh) and 10 s (48 k-points) on 4 vCPUs (AMD EPYC).", "HSE06 single point with band energies (10 atoms, 48 k-points, bands at 6 k-points, spin-polarised): 18 s on 16 vCPUs (AMD EPYC).", "HSE06 single point, 3 runs (6 k-points, spin-polarised, cell with vacuum): from 1.8 min (40 atoms) to 3.1 min (60 atoms) on 16 vCPUs (AMD EPYC), summing to 6.8 min.", "Together these used 15 vCPU-hours.", "These runs were for 4 cuts of its faces together."]}}